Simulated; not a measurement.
{"formula": "Ba2PbUO6", "space_group": "Fm-3m", "property": "orbital make-up of the electronic states", "method": {"name": "r²SCAN, with Löwdin's projections of the states", "program": "our DFT code", "known_error": "In our tests on 61 crystals, our DFT code and VASP agreed within 0.05 eV on a centre and 1 point on a share nine times in ten, but another choice of orbitals often changes a share by 10 to 60% of itself, and typically moves a centre by 0.1 eV, or by 0.3 for an early metal's d and 0.7 for a metal's p."}, "notes": ["Our DFT code projects the states on free atoms' orbitals, made orthogonal by Löwdin's method, and our own script averages over energy, so counts and shares are approximate.", "A shell's centre is the mean energy of the middle 80% of its filled states, over all its element's atoms, and its marks are the means around their 10% and 90% points. Its count includes its share of the bonds, so a formally empty shell has one too.", "What a shell has below the lowest energy that is counted, as in the 2s bands of N, O and F, is left out, so its count can be short.", "Energies are from the valence-band top, and states are counted down to −12 eV, or −17 for Ba 5p and Pb 6s. A shell may have gaps between its marks, so its centre is a mean and needn't be a level. Weight in a distant band can pull a mark far out, and the centre too.", "In reality the 5f states of U are much changed by spin–orbit coupling and by correlation, which are left out, so their figures are only a rough guide.", "The shares of the highest filled and the lowest empty state are means over any states that are degenerate with them. Those within 0.3 eV can differ, since a flatter band nearby can outweigh that state.", "The rest of the states lies in shells that aren't named, such as most elements' outer s, or in no orbital, as between the atoms. Most metals' empty p shells aren't projected on, so their neighbours' counts and shares take in part of that weight.", "The empty d shell of Ba is projected on for the shares, and not for the counts.", "The d shells of Ba and U are wide enough to take in part of the neighbours' states, so their weight in the filled states can be too high.", "These states are calculated without spin–orbit coupling, which would split Ba 5p and Pb 6p.", "The remaining notes are on the crystal's structure and ground state.", "Where empty 5f levels set the gap, that in r²SCAN can be far narrower than a hybrid functional's, and we haven't tested it against measurement.", "With spin–orbit coupling a gap in r²SCAN is usually too narrow, so it needn't be nearer the real one than the gap without."], "structure": {"cell": {"a": 8.961}, "sites": [["Ba", "8c", 0.25, 0.25, 0.25], ["Pb", "4a", 0, 0, 0], ["U", "4b", 0.5, 0.5, 0.5], ["O", "24e", 0.2686, 0, 0]], "relaxed_in": "r²SCAN", "starting_structure": "a calculated one from the Materials Project"}, "values": {"filled_shells": {"Ba 5p": {"electrons_per_atom": 5.9, "centre_eV": -13.25, "lower_mark_eV": -13.3, "upper_mark_eV": -13.2}, "Pb 6s": {"electrons_per_atom": 1.8, "centre_eV": -5.73, "lower_mark_eV": -8.4, "upper_mark_eV": -0.2}, "Pb 6p": {"electrons_per_atom": 1.0, "centre_eV": -4.09, "lower_mark_eV": -4.9, "upper_mark_eV": -2.4}, "U 6d": {"electrons_per_atom": 1.8, "centre_eV": -4.33, "lower_mark_eV": -4.8, "upper_mark_eV": -3.6}, "U 5f": {"electrons_per_atom": 2.5, "centre_eV": -2.87, "lower_mark_eV": -3.8, "upper_mark_eV": -0.3}, "O 2p": {"electrons_per_atom": 4.8, "centre_eV": -3.15, "lower_mark_eV": -4.7, "upper_mark_eV": -1.7}}, "shares_within_0.3_eV_of_the_valence_band_top_percent": {"O 2p": 44, "Pb 6s": 23, "U 5f": 23, "U 6d": 1, "the rest": 9}, "shares_within_0.3_eV_of_the_conduction_band_bottom_percent": {"U 5f": 98, "Ba 5d": 1}, "shares_of_the_highest_filled_state_percent": {"O 2p": 38, "U 5f": 34, "Pb 6s": 20, "the rest": 8}, "shares_of_the_lowest_empty_state_percent": {"U 5f": 98, "Ba 5d": 1}}, "ground_state": {"method": "r²SCAN", "program": "our DFT code", "energy_above_hull_meV_per_atom": 115, "magnetic_order": "none"}, "notes_on_the_results": {"notes": ["The highest energy at which Ba 5p holds most of the states is −13.12 eV, and the next band begins 4.95 eV above that."]}, "run_times": {"this_property": ["Our DFT code, r²SCAN single point with density of states, 2 runs (10 atoms, 5×5×5 k-mesh, 11×11×11 k-mesh for the density of states): 8 to 9 s each on 16 vCPUs (AMD EPYC).", "Of these, the runs added for the analysis of the shells (methods run: r²SCAN) used 2.1 vCPU-minutes.", "Of these, the runs added for the analysis of the band edges (methods run: r²SCAN) used 2.4 vCPU-minutes.", "A calculation may also rest on runs that weren't added for it."]}}